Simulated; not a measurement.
{"material": "Hf₃Rh₅ on BeTe(110)", "family": "metallic compounds on III–V and II–VI semiconductors", "design": {"semiconductor": "BeTe", "face": "(110)", "contact": "Hf3Rh5"}, "name": "Hf₃Rh₅ on BeTe(110)", "semiconductor": "BeTe", "semiconductor_face": "(110)", "contact": "Hf3Rh5", "contact_structure": "relaxed from COD 1523697", "contact_space_group": "Pbam", "spin": "none, so any magnetic order is left out", "terminating_element": null, "segregated_element": null, "method": "Periodic cells of alternating semiconductor and contact, each with two interfaces and its own orientation of the contact, which takes the strain. The learned potential PET-MAD chose each cell's endings and arrangement. Our DFT code then relaxed all but the semiconductor's middle in r²SCAN (PAW, 480 eV). A barrier joins r²SCAN's Fermi level to the bulk's HSE06 band edges through the electrostatic potential in that middle, with spin–orbit coupling in the valence edge. It and the interface energy are means of the cell's two interfaces. The interface energy is against the bulk semiconductor and the strained contact, whose strain energy is the learned potential's, at the chemical potentials given, which are in the middle of any range that is left free, and against the pure element for any added atoms. That with no reservoir has each cell at the potentials that favour it least, of those that the two crystals allow. A relaxation has settled once its forces are under 0.12 eV/Å and the next step promises under 0.03 eV, or once they are under 0.35 eV/Å and two steps have gained under 0.03 eV.", "check_against_measurements": {"summary": "This method failed its comparison with measurements on such contacts. Against 47 published barriers of cleanly laid contacts on III–V crystals, nearly all pure metals and two on an antimony-covered face, it was 0.30 eV off (root mean square), and 0.19 eV too low on average. The difference between two contacts on one crystal was 0.22 eV off, which is worse than the 0.17 eV of predicting none, though the difference between two semiconductors under one metal did beat that. These compounds, the ordered alloys and interface energies are unchecked. So these values are this method's, and aren't known to be a real contact's.", "properties": {}}, "notes": ["every interface is clean and at 0 K; the search lets the outer 3 to 4 Å of each crystal mix, which for a reactive metal can take up most or all of the contact, as that may be only 11 Å thick", "the search is short and can miss the lowest arrangement, and the barriers have no image lowering or band bending", "the k-mesh is shifted to leave out the zone's centre, so states at a band's very edge aren't sampled; a negative barrier means that the Fermi level lies in the band, and its size is rough", "VASP supplied the band edges' small steps from the k-mesh to the true extrema, and the spin–orbit shift", "the comparison with measurements above has no II–VI crystal; in a separate one, electron barriers on ZnS, ZnTe and CdTe were nearly 0.4 eV too low"], "caution": "Some of these results are doubtful; see the notes after them.", "electron_barrier_eV": 1.56, "hole_barrier_eV": 0.85, "hse06_band_gap_eV": 2.41, "interface_energy_J_per_m2": 0.6, "interface_energy_with_no_reservoir_J_per_m2": 0.98, "values_are": "means over the cells", "cells_without_a_result": 0, "barrier_standard_error_eV": 0.1, "barrier_standard_error_is": "from the 0.14 eV by which such a contact's cells usually scatter", "chemical_potentials_against_the_elements_eV": {"Be": -0.47, "Te": -0.47, "Hf": -1.26, "Rh": -0.76}, "cells": [{"contact_face": "(010)", "contact_strains_percent": [1.5, -6.2], "area_angstrom2": 45.3, "formula": "Be22Hf18Rh29Te26", "electron_barrier_eV": 1.53, "hole_barrier_eV": 0.88, "interface_energy_J_per_m2": 0.51, "rough_electron_barriers_at_the_semiconductors_upper_and_lower_faces_from_the_field_in_its_middle_eV": [1.6, 1.46], "k_mesh": [4, 4, 1], "largest_force_eV_per_angstrom": 0.073, "relaxation_settled": true, "thickest_mixed_layer_angstrom": 0.0, "contact_atoms": 47, "contact_atoms_over_3.6_angstrom_from_the_semiconductors": 34, "structure_from_the_learned_potential": {"lattice_angstrom": [[4.002, 5.66, 0.0], [-4.002, 5.66, 0.0], [-2.024, -0.492, 41.615]], "species": ["Rh", "Rh", "Hf", "Hf", "Rh", "Rh", "Rh", "Rh", "Hf", "Hf", "Rh", "Te", "Te", "Te", "Te", "Be", "Be", "Be", "Be", "Te", "Te", "Te", "Te", "Be", "Be", "Te", "Te", "Be", "Be", "Te", "Te", "Be", "Be", "Te", "Te", "Be", "Be", "Te", "Te", "Be", "Be", "Te", "Te", "Be", "Be", "Te", "Te", "Be", "Be", "Te", "Te", "Be", "Be", "Be", "Be", "Te", "Te", "Te", "Te", "Hf", "Hf", "Rh", "Rh", "Rh", "Rh", "Hf", "Hf", "Rh", "Rh", "Rh", "Rh", "Hf", "Hf", "Rh", "Rh", "Hf", "Hf", "Rh", "Rh", "Rh", "Rh", "Hf", "Hf", "Rh", "Rh", "Rh", "Rh", "Hf", "Hf", "Rh", "Rh", "Hf", "Hf", "Rh", "Rh"], "cartesian_positions_angstrom": [[2.013, 7.276, -15.809], [-1.99, 7.281, -15.801], [-1.989, 4.624, -15.539], [2.013, 4.603, -15.467], [-0.002, 8.753, -14.352], [0.026, 3.093, -14.35], [-0.031, 0.316, -14.18], [0.053, 5.976, -14.182], [-1.991, 7.396, -13.129], [2.009, 7.413, -13.12], [-1.989, 4.506, -12.977], [0.379, 4.441, -12.038], [-0.357, 10.1, -12.04], [-1.997, 7.03, -10.063], [2.003, 7.162, -10.025], [-0.04, 11.373, -9.874], [0.045, 5.712, -9.872], [-1.999, 8.461, -8.017], [2.003, 8.522, -7.983], [-0.016, 9.886, -7.988], [0.021, 4.225, -7.987], [-2.001, 7.075, -6.004], [2.001, 7.075, -6.004], [-4.002, 5.66, -6.004], [0.0, 5.66, -6.004], [0.0, 9.905, -4.002], [0.0, 4.245, -4.002], [-2.001, 8.49, -4.002], [-2.001, 2.83, -4.002], [-2.001, 7.075, -2.001], [2.001, 7.075, -2.001], [0.0, 0.0, -2.001], [0.0, 5.66, -2.001], [0.0, 9.905, 0.0], [0.0, 4.245, 0.0], [2.001, 2.83, 0.0], [-2.001, 2.83, 0.0], [-2.001, 7.075, 2.001], [2.001, 7.075, 2.001], [-4.002, 5.66, 2.001], [0.0, 5.66, 2.001], [0.0, 9.905, 4.002], [0.0, 4.245, 4.002], [2.001, 2.83, 4.002], [-2.001, 2.83, 4.002], [-2.001, 7.075, 6.004], [2.001, 7.075, 6.004], [-4.002, 5.66, 6.004], [0.0, 5.66, 6.004], [-0.002, 9.891, 7.979], [-0.001, 4.232, 7.98], [1.998, 8.483, 8.021], [-2.004, 8.483, 8.021], [-0.003, 11.367, 9.89], [-0.004, 5.707, 9.891], [1.999, 7.098, 10.069], [-2.004, 7.1, 10.07], [-0.005, 4.276, 11.914], [-0.005, 9.936, 11.914], [1.995, 7.801, 13.112], [-2.007, 7.805, 13.115], [-2.006, 5.187, 13.433], [1.996, 5.184, 13.435], [-0.008, 6.9, 14.542], [-0.01, 1.24, 14.541], [-0.004, 9.775, 14.97], [-0.009, 4.115, 14.969], [-2.008, 8.353, 15.972], [1.994, 8.351, 15.977], [1.993, 5.538, 16.191], [-2.009, 5.539, 16.191], [-0.009, 6.984, 17.25], [-0.008, 1.323, 17.249], [-0.008, 9.633, 17.668], [-0.008, 3.972, 17.667], [-2.009, 5.062, 18.908], [1.993, 5.063, 18.908], [-2.011, 7.892, 18.89], [1.992, 7.892, 18.89], [-0.01, 6.143, 20.15], [-0.01, 0.482, 20.151], [-0.008, 8.798, 20.537], [-0.008, 3.139, 20.537], [1.99, 4.591, 21.655], [-2.009, 4.591, 21.654], [-2.013, 7.419, 21.772], [1.995, 7.419, 21.773], [-0.009, 5.965, 22.866], [-0.009, 0.3, 22.86], [-0.01, 8.965, 23.27], [-0.01, 3.313, 23.291], [-2.017, 7.861, 24.495], [1.997, 7.861, 24.495], [-1.993, 5.043, 24.539], [1.974, 5.043, 24.539]]}, "structure_relaxed_in_r2scan": {"lattice_angstrom": [[4.002, 5.66, 0.0], [-4.002, 5.66, 0.0], [-2.017, -0.477, 41.636]], "species": ["Rh", "Rh", "Hf", "Hf", "Rh", "Rh", "Rh", "Rh", "Hf", "Hf", "Rh", "Te", "Te", "Te", "Te", "Be", "Be", "Be", "Be", "Te", "Te", "Te", "Te", "Be", "Be", "Te", "Te", "Be", "Be", "Te", "Te", "Be", "Be", "Te", "Te", "Be", "Be", "Te", "Te", "Be", "Be", "Te", "Te", "Be", "Be", "Te", "Te", "Be", "Be", "Te", "Te", "Be", "Be", "Be", "Be", "Te", "Te", "Te", "Te", "Hf", "Hf", "Rh", "Rh", "Rh", "Rh", "Hf", "Hf", "Rh", "Rh", "Rh", "Rh", "Hf", "Hf", "Rh", "Rh", "Hf", "Hf", "Rh", "Rh", "Rh", "Rh", "Hf", "Hf", "Rh", "Rh", "Rh", "Rh", "Hf", "Hf", "Rh", "Rh", "Hf", "Hf", "Rh", "Rh"], "cartesian_positions_angstrom": [[2.012, 7.236, -15.835], [-1.991, 7.266, -15.796], [-1.991, 4.602, -15.599], [2.011, 4.579, -15.476], [0.012, 8.74, -14.361], [0.008, 3.08, -14.361], [-0.017, 0.304, -14.204], [0.036, 5.965, -14.206], [-1.991, 7.367, -13.099], [2.011, 7.396, -13.088], [-1.991, 4.483, -13.044], [0.341, 4.457, -12.026], [-0.321, 10.115, -12.025], [-1.997, 7.056, -10.028], [2.006, 7.153, -9.997], [-0.03, 11.384, -9.876], [0.038, 5.723, -9.876], [-1.999, 8.483, -8.017], [2.003, 8.531, -7.983], [-0.01, 9.899, -7.976], [0.014, 4.239, -7.976], [-2.001, 7.075, -6.004], [2.001, 7.075, -6.004], [-4.002, 5.66, -6.004], [0.0, 5.66, -6.004], [0.0, 9.905, -4.002], [0.0, 4.245, -4.002], [-2.001, 8.49, -4.002], [-2.001, 2.83, -4.002], [-2.001, 7.075, -2.001], [2.001, 7.075, -2.001], [0.0, 0.0, -2.001], [0.0, 5.66, -2.001], [0.0, 9.905, 0.0], [0.0, 4.245, 0.0], [2.001, 2.83, 0.0], [-2.001, 2.83, 0.0], [-2.001, 7.075, 2.001], [2.001, 7.075, 2.001], [-4.002, 5.66, 2.001], [0.0, 5.66, 2.001], [0.0, 9.905, 4.002], [0.0, 4.245, 4.002], [2.001, 2.83, 4.002], [-2.001, 2.83, 4.002], [-2.001, 7.075, 6.004], [2.001, 7.075, 6.004], [-4.002, 5.66, 6.004], [0.0, 5.66, 6.004], [-0.001, 9.892, 7.97], [-0.001, 4.231, 7.969], [2.0, 8.486, 8.021], [-2.002, 8.486, 8.022], [-0.001, 11.37, 9.878], [-0.002, 5.709, 9.878], [2.0, 7.086, 10.058], [-2.002, 7.086, 10.058], [-0.003, 4.296, 11.92], [-0.003, 9.956, 11.92], [1.997, 7.791, 13.1], [-2.004, 7.793, 13.101], [-2.005, 5.244, 13.402], [1.997, 5.243, 13.402], [-0.003, 6.906, 14.565], [-0.004, 1.247, 14.564], [-0.004, 9.789, 14.964], [-0.005, 4.127, 14.965], [-2.005, 8.341, 15.996], [1.996, 8.34, 15.996], [1.997, 5.538, 16.201], [-2.005, 5.539, 16.201], [-0.004, 6.976, 17.286], [-0.005, 1.317, 17.284], [-0.005, 9.649, 17.658], [-0.004, 3.99, 17.661], [-2.007, 5.05, 18.919], [1.998, 5.051, 18.92], [-2.006, 7.88, 18.902], [1.996, 7.88, 18.903], [-0.005, 6.122, 20.159], [-0.005, 0.463, 20.159], [-0.005, 8.799, 20.544], [-0.005, 3.138, 20.544], [1.996, 4.571, 21.658], [-2.006, 4.571, 21.657], [-2.011, 7.407, 21.789], [2.0, 7.407, 21.789], [-0.005, 5.979, 22.878], [-0.005, 0.302, 22.882], [-0.006, 8.956, 23.283], [-0.005, 3.311, 23.291], [-2.021, 7.853, 24.529], [2.011, 7.853, 24.528], [-1.982, 5.046, 24.521], [1.972, 5.046, 24.522]]}}, {"contact_face": "(010)", "contact_strains_percent": [1.5, -6.2], "area_angstrom2": 68.0, "formula": "Be39Hf24Rh42Te41", "electron_barrier_eV": 1.58, "hole_barrier_eV": 0.83, "interface_energy_J_per_m2": 0.7, "k_mesh": [4, 4, 1], "largest_force_eV_per_angstrom": 0.11, "relaxation_settled": true, "thickest_mixed_layer_angstrom": 0.0, "contact_atoms": 66, "contact_atoms_over_3.6_angstrom_from_the_semiconductors": 42, "structure_from_the_learned_potential": {"lattice_angstrom": [[4.002, 5.66, 0.0], [-8.005, 5.66, 0.0], [0.046, -2.804, 44.691]], "species": ["Rh", "Rh", "Rh", "Hf", "Hf", "Hf", "Rh", "Rh", "Rh", "Rh", "Rh", "Rh", "Hf", "Hf", "Hf", "Rh", "Rh", "Rh", "Be", "Be", "Be", "Te", "Te", "Te", "Te", "Te", "Te", "Te", "Be", "Be", "Be", "Be", "Be", "Be", "Te", "Te", "Te", "Te", "Te", "Te", "Be", "Be", "Be", "Te", "Te", "Te", "Be", "Be", "Be", "Te", "Te", "Te", "Be", "Be", "Be", "Te", "Te", "Te", "Be", "Be", "Be", "Te", "Te", "Te", "Be", "Be", "Be", "Te", "Te", "Te", "Be", "Be", "Be", "Te", "Te", "Te", "Be", "Be", "Be", "Te", "Te", "Te", "Be", "Be", "Be", "Be", "Be", "Be", "Te", "Te", "Te", "Te", "Te", "Te", "Te", "Be", "Be", "Be", "Rh", "Rh", "Rh", "Hf", "Hf", "Hf", "Rh", "Rh", "Rh", "Rh", "Rh", "Rh", "Hf", "Hf", "Hf", "Rh", "Rh", "Rh", "Hf", "Hf", "Hf", "Rh", "Rh", "Rh", "Rh", "Rh", "Rh", "Hf", "Hf", "Hf", "Rh", "Rh", "Rh", "Rh", "Rh", "Rh", "Hf", "Hf", "Hf", "Rh", "Rh", "Rh", "Hf", "Hf", "Hf", "Rh", "Rh", "Rh"], "cartesian_positions_angstrom": [[-3.537, 8.153, -18.281], [3.165, 6.243, -18.222], [-2.192, 4.323, -18.233], [-6.311, 7.142, -17.931], [0.331, 5.244, -17.905], [-0.977, 9.025, -17.911], [-1.694, 6.678, -16.814], [2.418, 3.882, -16.784], [-4.282, 5.752, -16.765], [-2.952, 10.456, -16.754], [1.071, 7.584, -16.731], [-0.24, 2.884, -16.67], [-2.284, 4.298, -15.596], [-3.606, 8.179, -15.527], [3.085, 6.176, -15.474], [-6.194, 7.175, -15.278], [0.38, 5.238, -15.24], [-0.957, 9.059, -15.225], [-1.208, 6.827, -14.772], [-6.556, 4.959, -14.539], [2.118, 3.759, -14.521], [0.021, 2.959, -13.811], [-4.348, 5.729, -13.776], [0.734, 7.482, -13.708], [-4.216, 10.037, -12.946], [-1.996, 7.168, -10.173], [-6.009, 7.168, -10.163], [2.009, 7.169, -10.112], [0.008, 0.339, -9.583], [-4.003, 6.057, -9.546], [-0.005, 6.059, -9.517], [-1.999, 8.46, -8.07], [-6.005, 8.459, -8.066], [-2.003, 2.818, -8.041], [-4.004, 4.24, -8.009], [-4.001, 9.882, -8.003], [0.002, 4.232, -8.0], [-2.001, 7.075, -6.004], [-6.004, 7.075, -6.004], [-2.001, 1.415, -6.004], [-4.002, 5.66, -6.004], [-8.005, 5.66, -6.004], [0.0, 5.66, -6.004], [-4.002, 4.245, -4.002], [-4.002, 9.905, -4.002], [0.0, 4.245, -4.002], [-2.001, 8.49, -4.002], [-6.004, 8.49, -4.002], [-2.001, 2.83, -4.002], [-2.001, 7.075, -2.001], [-6.004, 7.075, -2.001], [-2.001, 1.415, -2.001], [-4.002, 5.66, -2.001], [-8.005, 5.66, -2.001], [0.0, 5.66, -2.001], [-4.002, 4.245, 0.0], [-4.002, 9.905, 0.0], [0.0, 4.245, 0.0], [-2.001, 8.49, 0.0], [-6.004, 8.49, 0.0], [-2.001, 2.83, 0.0], [-2.001, 7.075, 2.001], [-6.004, 7.075, 2.001], [-2.001, 1.415, 2.001], [-4.002, 5.66, 2.001], [-8.005, 5.66, 2.001], [0.0, 5.66, 2.001], [-4.002, 4.245, 4.002], [-4.002, 9.905, 4.002], [0.0, 4.245, 4.002], [-2.001, 8.49, 4.002], [-6.004, 8.49, 4.002], [-2.001, 2.83, 4.002], [-2.001, 7.075, 6.004], [-6.004, 7.075, 6.004], [-2.001, 1.415, 6.004], [-4.002, 5.66, 6.004], [-8.005, 5.66, 6.004], [0.0, 5.66, 6.004], [-4.004, 4.228, 7.997], [0.0, 4.219, 8.002], [-4.008, 9.897, 8.008], [-2.007, 8.478, 8.04], [-2.005, 2.8, 8.064], [-6.005, 8.46, 8.069], [-4.011, 6.051, 9.511], [-0.0, 0.392, 9.543], [0.007, 5.991, 9.582], [-1.996, 7.16, 10.107], [1.995, 7.164, 10.159], [-5.999, 7.164, 10.173], [-0.173, 4.406, 12.928], [-3.217, 7.506, 13.695], [3.701, 5.751, 13.755], [-3.931, 2.977, 13.786], [-1.84, 3.782, 14.505], [1.493, 4.979, 14.522], [-5.165, 6.849, 14.752], [-4.914, 9.083, 15.205], [-3.58, 5.26, 15.22], [1.857, 7.198, 15.258], [-0.871, 6.2, 15.45], [0.441, 2.541, 15.506], [-2.24, 9.979, 15.576], [-0.198, 8.569, 16.655], [1.093, 4.819, 16.737], [-2.888, 7.607, 16.719], [-1.539, 3.904, 16.768], [-5.654, 6.703, 16.797], [3.766, 5.775, 16.753], [-4.934, 9.049, 17.892], [-3.624, 5.269, 17.885], [1.739, 7.167, 17.91], [-0.793, 6.267, 18.201], [-2.147, 10.008, 18.214], [0.509, 2.516, 18.263], [-1.157, 4.053, 19.56], [-2.484, 7.767, 19.516], [-7.814, 5.902, 19.515], [-3.834, 3.076, 19.495], [-5.165, 6.838, 19.554], [1.507, 4.965, 19.546], [-1.494, 1.776, 20.765], [-2.862, 5.549, 20.787], [-4.163, 9.312, 20.764], [1.322, 2.772, 21.167], [-0.004, 6.561, 21.175], [-5.354, 4.643, 21.18], [-0.71, 4.187, 22.265], [-2.043, 7.946, 22.273], [-7.379, 6.061, 22.276], [-3.376, 3.232, 22.398], [-4.712, 7.016, 22.409], [1.96, 5.116, 22.401], [-1.352, 1.814, 23.488], [-2.681, 5.603, 23.502], [-4.007, 9.391, 23.495], [1.143, 2.72, 23.884], [-0.157, 6.484, 23.908], [-5.494, 4.607, 23.907], [-3.81, 3.074, 25.158], [-5.158, 6.884, 25.112], [1.519, 4.939, 25.157], [-1.161, 4.01, 25.119], [-2.493, 7.797, 25.127], [-7.834, 5.908, 25.178]]}, "structure_relaxed_in_r2scan": {"lattice_angstrom": [[4.002, 5.66, 0.0], [-8.005, 5.66, 0.0], [0.034, -2.81, 44.67]], "species": ["Rh", "Rh", "Rh", "Hf", "Hf", "Hf", "Rh", "Rh", "Rh", "Rh", "Rh", "Rh", "Hf", "Hf", "Hf", "Rh", "Rh", "Rh", "Be", "Be", "Be", "Te", "Te", "Te", "Te", "Te", "Te", "Te", "Be", "Be", "Be", "Be", "Be", "Be", "Te", "Te", "Te", "Te", "Te", "Te", "Be", "Be", "Be", "Te", "Te", "Te", "Be", "Be", "Be", "Te", "Te", "Te", "Be", "Be", "Be", "Te", "Te", "Te", "Be", "Be", "Be", "Te", "Te", "Te", "Be", "Be", "Be", "Te", "Te", "Te", "Be", "Be", "Be", "Te", "Te", "Te", "Be", "Be", "Be", "Te", "Te", "Te", "Be", "Be", "Be", "Be", "Be", "Be", "Te", "Te", "Te", "Te", "Te", "Te", "Te", "Be", "Be", "Be", "Rh", "Rh", "Rh", "Hf", "Hf", "Hf", "Rh", "Rh", "Rh", "Rh", "Rh", "Rh", "Hf", "Hf", "Hf", "Rh", "Rh", "Rh", "Hf", "Hf", "Hf", "Rh", "Rh", "Rh", "Rh", "Rh", "Rh", "Hf", "Hf", "Hf", "Rh", "Rh", "Rh", "Rh", "Rh", "Rh", "Hf", "Hf", "Hf", "Rh", "Rh", "Rh", "Hf", "Hf", "Hf", "Rh", "Rh", "Rh"], "cartesian_positions_angstrom": [[-3.538, 8.155, -18.283], [3.149, 6.256, -18.223], [-2.184, 4.337, -18.222], [-6.306, 7.137, -17.952], [0.343, 5.259, -17.916], [-0.961, 9.036, -17.922], [-1.671, 6.705, -16.765], [2.422, 3.891, -16.777], [-4.282, 5.766, -16.773], [-2.93, 10.449, -16.737], [1.057, 7.58, -16.718], [-0.21, 2.893, -16.652], [-2.266, 4.298, -15.576], [-3.604, 8.196, -15.505], [3.114, 6.166, -15.453], [-6.184, 7.164, -15.3], [0.369, 5.27, -15.254], [-0.96, 9.037, -15.219], [-1.288, 6.792, -14.667], [-6.548, 4.962, -14.518], [2.109, 3.766, -14.513], [0.032, 2.954, -13.826], [-4.329, 5.736, -13.796], [0.71, 7.502, -13.741], [-4.218, 10.054, -12.921], [-1.997, 7.158, -10.158], [-6.007, 7.158, -10.149], [2.004, 7.162, -10.099], [0.005, 0.315, -9.612], [-4.003, 6.039, -9.544], [-0.004, 6.039, -9.517], [-2.004, 8.462, -8.059], [-6.003, 8.457, -8.059], [-2.002, 2.814, -8.034], [-4.004, 4.228, -8.0], [-4.004, 9.879, -8.006], [0.002, 4.222, -7.992], [-2.001, 7.075, -6.004], [-6.004, 7.075, -6.004], [-2.001, 1.415, -6.004], [-4.002, 5.66, -6.004], [-8.005, 5.66, -6.004], [0.0, 5.66, -6.004], [-4.002, 4.245, -4.002], [-4.002, 9.905, -4.002], [0.0, 4.245, -4.002], [-2.001, 8.49, -4.002], [-6.004, 8.49, -4.002], [-2.001, 2.83, -4.002], [-2.001, 7.075, -2.001], [-6.004, 7.075, -2.001], [-2.001, 1.415, -2.001], [-4.002, 5.66, -2.001], [-8.005, 5.66, -2.001], [0.0, 5.66, -2.001], [-4.002, 4.245, 0.0], [-4.002, 9.905, 0.0], [0.0, 4.245, 0.0], [-2.001, 8.49, 0.0], [-6.004, 8.49, 0.0], [-2.001, 2.83, 0.0], [-2.001, 7.075, 2.001], [-6.004, 7.075, 2.001], [-2.001, 1.415, 2.001], [-4.002, 5.66, 2.001], [-8.005, 5.66, 2.001], [0.0, 5.66, 2.001], [-4.002, 4.245, 4.002], [-4.002, 9.905, 4.002], [0.0, 4.245, 4.002], [-2.001, 8.49, 4.002], [-6.004, 8.49, 4.002], [-2.001, 2.83, 4.002], [-2.001, 7.075, 6.004], [-6.004, 7.075, 6.004], [-2.001, 1.415, 6.004], [-4.002, 5.66, 6.004], [-8.005, 5.66, 6.004], [0.0, 5.66, 6.004], [-3.999, 4.221, 7.991], [0.001, 4.218, 8.006], [-4.002, 9.888, 7.999], [-2.0, 8.473, 8.033], [-1.999, 2.796, 8.059], [-6.004, 8.462, 8.059], [-4.005, 6.037, 9.516], [0.002, 0.377, 9.544], [0.01, 5.971, 9.616], [-1.996, 7.158, 10.096], [2.001, 7.159, 10.149], [-5.996, 7.157, 10.158], [-0.178, 4.416, 12.908], [-3.254, 7.525, 13.732], [3.715, 5.757, 13.783], [-3.931, 2.976, 13.812], [-1.854, 3.788, 14.503], [1.495, 4.983, 14.506], [-5.255, 6.812, 14.652], [-4.926, 9.059, 15.207], [-3.597, 5.292, 15.24], [1.86, 7.186, 15.287], [-0.85, 6.188, 15.442], [0.436, 2.557, 15.495], [-2.228, 9.981, 15.565], [-0.172, 8.575, 16.639], [1.11, 4.811, 16.725], [-2.908, 7.601, 16.707], [-1.543, 3.912, 16.766], [-5.635, 6.728, 16.752], [3.76, 5.788, 16.762], [-4.926, 9.057, 17.911], [-3.623, 5.28, 17.905], [1.736, 7.158, 17.941], [-0.817, 6.277, 18.212], [-2.147, 10.018, 18.212], [0.501, 2.516, 18.272], [-1.154, 4.047, 19.571], [-2.48, 7.78, 19.512], [-7.81, 5.91, 19.523], [-3.823, 3.08, 19.492], [-5.163, 6.841, 19.539], [1.514, 4.967, 19.549], [-1.492, 1.768, 20.767], [-2.846, 5.547, 20.774], [-4.159, 9.312, 20.753], [1.318, 2.775, 21.162], [-0.008, 6.561, 21.167], [-5.357, 4.65, 21.166], [-0.696, 4.186, 22.266], [-2.033, 7.95, 22.255], [-7.37, 6.068, 22.261], [-3.368, 3.237, 22.4], [-4.698, 7.016, 22.395], [1.969, 5.12, 22.406], [-1.355, 1.819, 23.494], [-2.685, 5.605, 23.499], [-4.012, 9.391, 23.493], [1.156, 2.717, 23.888], [-0.158, 6.482, 23.908], [-5.496, 4.598, 23.894], [-3.809, 3.079, 25.138], [-5.158, 6.877, 25.09], [1.521, 4.95, 25.149], [-1.162, 4.011, 25.12], [-2.49, 7.796, 25.111], [-7.827, 5.909, 25.168]]}}], "notes_on_the_results": {"notes": ["in cell 1 the two interfaces together are rich in the semiconductor's anions, as the search could choose among a face's endings and add atoms; a real contact with fewer to draw on could have another barrier", "the search could add or remove atoms at the chemical potentials given, as if from a reservoir, and the interface energy includes what that gained; had the two crystals been their only source, with pure elements left over, the same cells would give 0.98 J/m², or less if those elements reacted in turn"]}, "run_times": ["structure search with the learned potential PET-MAD, 2 runs (95 to 146 atoms): 811 to 924 s each on 16 vCPUs (AMD EPYC).", "r²SCAN relaxation in our DFT code, 2 runs (95 to 146 atoms): 211 to 235 s each on 16 vCPUs (AMD EPYC, Intel Xeon).", "r²SCAN single point in our DFT code (95 atoms): 1,071 s on 16 vCPUs (Intel Xeon).", "r²SCAN single point in our DFT code (146 atoms): 386 s on 16 vCPUs (AMD EPYC)."]}